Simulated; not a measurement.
{"formula": "Zr2Zn2Ga", "space_group": "C2/m", "property": "optical response and colour of a metal", "method": {"name": "r²SCAN", "program": "dft", "known_error": "In our tests on 21 metals, its reflectance near 633 nm missed the measured one by 4 percentage points in the median, but by 19 to 28 in copper, TiN and AuAl₂, and in an earlier test by 38 in VN."}, "notes": ["The spectrum is that of independent particles, without local fields or spin–orbit coupling. The free electrons' damping isn't calculated, but taken as 0.1 eV. The transitions between bands are smeared by 0.1 eV, and their lifetimes, which would smooth peaks and dips, are left out.", "A reflectance is a flat surface's at normal incidence, and the colour is that of its mirror reflection in daylight. They and ε are means over polarisations. The film is free-standing and has that mean ε, and the sunlight is AM1.5G. The sphere is far smaller than the wavelength, and a value for a range is a mean over photon energy.", "The lowest plasmon is taken as the first energy at which ε₁ rises through zero with an ε₂ under 2, or under 5 if that zero is sharp. The strongest peak of energy loss can lie far higher. Over 8 eV ε₁ often grazes zero, so the plasmon can be many eV wide, and another zero could have counted. Its energy hasn't been tested against measurement."], "structure": {"cell": {"a": 10.093, "b": 4.112, "c": 9.643, "beta": 116.59}, "sites": [["Zr", "4i", 0.005, 0, 0.3214], ["Zr", "4i", 0.1815, 0, 0.0923], ["Zn", "4i", 0.3624, 0, 0.4391], ["Zn", "4i", 0.4721, 0, 0.1136], ["Ga", "4i", 0.2774, 0, 0.6678]], "relaxed_in": "r²SCAN", "starting_structure": "a calculated one from the Alexandria database"}, "values": {"unscreened_plasma_energy_of_free_electrons_eV": 2.95, "least_unscreened_plasma_energy_over_polarisations_eV": 2.49, "polarisation_of_plasmon_and_onset": "in the direction in which the crystal conducts best", "lowest_plasmon_eV": 15.32, "interband_onset_eV": null, "reflectance_percent": {"450 nm": 43, "550 nm": 48, "633 nm": 50, "650 nm": 50}, "permittivity_at_633_nm": {"ε1": 1.9, "ε2": 18}, "interband_ε2": {"0.5 eV": 64, "0.75 eV": 44, "1 eV": 35, "1.25 eV": 28, "1.5 eV": 19, "2 eV": 18, "3 eV": 12, "5 eV": 11}, "colour_CIELAB": {"L*": 75, "a*": 0, "b*": 5, "C*": 5}, "sunlight_absorbed_by_an_opaque_piece_percent": 46, "daylight_through_a_10_nm_film_percent": 28, "width_of_hyperbolic_range_eV": 0.0, "absorption_of_a_small_sphere_in_water_um2_per_um3": {"400 to 700 nm": 16, "700 to 1350 nm": 6.0}, "mean_interband_ε2_from_800_to_2500_nm": 36}, "ground_state": {"method": "r²SCAN", "program": "dft", "energy_above_hull_meV_per_atom": 77, "magnetic_order": "none"}, "notes_on_the_results": {"notes": ["The free electrons' plasma energy is 2.95 eV (3.5 at 4° from c, 2.8 along b and 2.5 nearly perpendicular to the bc plane). The plasmon is given for light polarised in the direction in which the crystal conducts best. That polarisation's ε₁ first rises through zero at 2.06 eV, but with an ε₂ of 13 that is too damped to count as a plasmon. The lowest zero that is sharp, or has little loss, is the plasmon at 15.32 eV.", "For light polarised in the direction in which the crystal conducts best, the ε₂ of the transitions between bands is already over 1 at 0.3 eV, the lowest energy that is looked at, so no onset is given. A clear window, in which it stays under 1 just above the plasmon, is looked for only where the plasmon lies under 5 eV.", "At 633 nm, by axis, ε is −0.86 + 14i at 9° from c, 2.1 + 22i nearly perpendicular to the bc plane and 4.3 + 18i along b. Depending on the polarisation, the reflectance runs from 49 to 54%, a contrast of 5 points.", "The absorption of a small sphere of it in water has no strong, clear peak between 0.5 and 5 eV, but rises to 43 μm² per μm³ by 5 eV. The sphere's plasmon needs ε₁ near −3.5 and a small ε₂.", "From 0.37 eV to 3.01 eV, ε₁ is negative for one polarisation and positive for another, and that is the widest of several such stretches. But to count as hyperbolic it has to be larger in size than ε₂ in both, and no such range is 0.05 eV wide. Within that stretch it comes nearest at 0.60 eV, where ε is −30 + 80i nearly perpendicular to the ab plane and 15 + 52i at 6° from a."]}, "run_times": {"this_property": ["r²SCAN single point with independent-particle optics (10 atoms, 450 k-points, 135 bands, k·p interpolation between the k-points): 42 s on 16 vCPUs (AMD EPYC)."]}}